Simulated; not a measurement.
{"formula": "BaBiBSe4", "space_group": "C2/m", "property": "spin–orbit splittings at the band edges", "method": {"name": "r²SCAN with spin–orbit coupling", "program": "dft", "known_error": "In our tests on 11 semiconductors with no atom heavier than tellurium, r²SCAN's split-off energies were typically 5% under the measured ones (in Carrier and Wei, arXiv:cond-mat/0403409), while its gaps are usually too narrow, and its spin splittings have had only one test against measurement (Sakano et al., arXiv:1205.3005)."}, "notes": ["The bands, and so the gap, were made self-consistent with spin–orbit coupling, with no atom moved.", "The crystal has an inversion, which with time reversal keeps every level twofold, so no band's spins are split.", "Coordinates of k are in the reciprocal axes of the conventional cell.", "The remaining notes are on the crystal's structure and ground state.", "Without spin–orbit coupling, the gap in r²SCAN+rVV10 of a compound of Pb, Bi or Po can be far wider than the real one, as it is in PbTe and Bi₂Te₃.", "With spin–orbit coupling a gap in r²SCAN+rVV10 is usually too narrow, so it needn't be nearer the real one than the gap without."], "structure": {"cell": {"a": 15.423, "b": 6.567, "c": 7.9, "beta": 101.59}, "sites": [["Ba", "4i", 0.1836, 0, 0.1859], ["Bi", "4i", 0.456, 0, 0.2437], ["B", "4i", 0.1038, 0, 0.6499], ["Se", "4i", 0.032, 0, 0.8217], ["Se", "4i", 0.3419, 0, 0.9434], ["Se", "8j", 0.1399, 0.2546, 0.5622]], "relaxed_in": "r²SCAN+rVV10", "starting_structure": "a calculated one, made by putting other elements into a structure from the Materials Project or the Crystallography Open Database and relaxing it with the learned potential PET-OMat"}, "values": {"r²SCAN_gap_without_the_coupling_eV": 1.6, "r²SCAN_gap_with_the_coupling_eV": 1.32, "valence_top_at": "near k = (0.96, 0, −0.02)", "conduction_bottom_at": "near k = (0.01, 0.49, −0.5)", "valence_spin_splitting_meV": 0, "valence_spin_splitting_coefficient_α_eV_Å": 0, "conduction_spin_splitting_meV": 0, "conduction_spin_splitting_coefficient_α_eV_Å": 0}, "ground_state": {"method": "r²SCAN+rVV10", "program": "dft", "energy_above_hull_meV_per_atom": 29, "magnetic_order": "none"}, "notes_on_the_results": {"notes": ["Without the coupling, neither edge is a threefold level that lies clear of the other bands, so no split-off energy is given."]}, "run_times": {"this_property": ["r²SCAN single point, 2 runs (14 atoms): 18 s (30 k-points) and 34 s (96 k-points) on 4 vCPUs (AMD EPYC).", "r²SCAN single point with band energies, 2 runs (14 atoms, 30 k-points): 16 s (bands at 79 k-points) and 18 s (bands at 43 k-points) on 16 vCPUs (AMD EPYC).", "r²SCAN single point with band energies (14 atoms, 30 k-points, bands at 15 k-points): 26 s on 4 vCPUs (AMD EPYC).", "r²SCAN+SOC single point with band energies (14 atoms, 30 k-points, with a search for the band edges over many further k-points): 34 s on 16 vCPUs (AMD EPYC).", "Together these used 23 vCPU-minutes."]}}